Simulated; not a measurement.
{"formula": "CrRu3", "space_group": "Pmm2", "property": "orbital make-up of the electronic states", "method": {"name": "r²SCAN, with Löwdin's projections of the states", "program": "our DFT code", "known_error": "In our tests on 61 crystals, our DFT code and VASP agreed within 0.05 eV on a centre and 1 point on a share nine times in ten, but another choice of orbitals often changes a share by 10 to 60% of itself, and typically moves a centre by 0.1 eV, or by 0.3 for an early metal's d and 0.7 for a metal's p."}, "notes": ["Our DFT code projects the states on free atoms' orbitals, made orthogonal by Löwdin's method, and our own script averages over energy, so counts and shares are approximate.", "A shell's centre is the mean energy of the middle 80% of its filled states, over all its element's atoms, and its marks are the means around their 10% and 90% points. Its count includes its share of the bonds, so a formally empty shell has one too.", "Energies are from the Fermi level, and states are counted down to −12 eV, or −17 for Cr 3d. A shell may have gaps between its marks, so its centre is a mean and needn't be a level. Weight in a distant band can pull a mark far out, and the centre too.", "Densities of states are of both spins, and are converged to about 5%, except beside narrow peaks and in dips. Those at the Fermi level are averaged over about 0.1 eV, so beside a steep edge they take in its tail.", "The rest of the states lies in shells that aren't named, such as most elements' outer s, or in no orbital, as between the atoms. Most metals' empty p shells aren't projected on, so their neighbours' counts and shares take in part of that weight.", "The remaining notes are on the crystal's structure and ground state.", "r²SCAN puts the magnetic metals Cr, Fe and Co too low in energy beside many of their compounds, so one that has been made can seem unstable, most of all where that element is among its competing phases.", "r²SCAN can give a metal moments that are too large, or that the real one lacks, and can choose the wrong order."], "caution": "The crystal's structure or ground state is in some doubt; see the notes after the results.", "structure": {"cell": {"a": 2.71, "b": 4.258, "c": 4.625}, "sites": [["Cr", "1a", 0, 0, 0], ["Ru", "1b", 0, 0.5, 0.3343], ["Ru", "1c", 0.5, 0, 0.4985], ["Ru", "1d", 0.5, 0.5, 0.8483]], "relaxed_in": "r²SCAN", "starting_structure": "a calculated one from the Alexandria database"}, "values": {"filled_shells": {"Cr 3d": {"electrons_per_atom": 4.9, "centre_eV": -2.17, "lower_mark_eV": -4.7, "upper_mark_eV": -0.6}, "Ru 4d": {"electrons_per_atom": 7.2, "centre_eV": -3.05, "lower_mark_eV": -5.4, "upper_mark_eV": -0.8}}, "states_at_the_fermi_level_per_eV_per_atom": 0.89, "mean_states_per_eV_per_atom_in_ranges_from_the_fermi_level": {"−1.5 to 0 eV": 1.22, "−0.3 to 0 eV": 0.92, "0 to 0.3 eV": 0.86, "0 to 1.5 eV": 0.93}, "shares_at_the_fermi_level_percent": {"Ru 4d": 72, "Cr 3d": 20, "the rest": 8}, "states_at_the_fermi_level_per_eV_per_atom_of_its_element": {"Cr 3d": 0.71, "Ru 4d": 0.86}}, "ground_state": {"method": "r²SCAN", "program": "our DFT code", "energy_above_hull_meV_per_atom": 47, "magnetic_order": "antiferromagnetic"}, "notes_on_the_results": {"notes": ["Within 1.5 eV of the Fermi level the density of states, per eV and atom and averaged over about 0.1 eV, is highest (1.59) at −1.40 eV. Within 1.5 eV of the Fermi level it is lowest (0.70) at +0.50 eV.", "The remaining notes are on the crystal's structure and ground state.", "Another structure of this formula, one built by analogy with a form of MnRu₃, in space group P6_3/mmc, lies 6 meV per atom below the crystal."]}, "run_times": {"this_property": ["Our DFT code, r²SCAN single point with density of states (8 atoms, 9×9×9 k-mesh, 16×16×16 k-mesh for the density of states, spin-polarised): 2.0 min on 16 vCPUs (Intel Xeon)."]}}